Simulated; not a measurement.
{"formula": "Ba4Te3S", "space_group": "P2/c", "property": "Bader charges", "method": {"name": "r²SCAN+rVV10, with Bader's analysis of the density", "program": "our DFT code", "known_error": "In our tests on over 100 crystals, our DFT code's and VASP's mean charges of an element differed by 0.01 e in the median, and by about 0.3 e at most, in perchlorates, where our DFT code's match a calculation with all the electrons."}, "notes": ["A Bader charge is not an oxidation state: in a salt it's usually smaller, and in an alloy it also counts how the atoms share the space.", "Our own script averages the atoms' charges, and gives any maximum of the density on a bond between two like atoms of a non-metal or metalloid to those atoms.", "The values leave out spin–orbit coupling.", "The remaining notes are on the crystal's structure and ground state.", "The gap in r²SCAN+rVV10 is typically 20 to 30% too narrow, by our tests.", "With spin–orbit coupling a gap in r²SCAN+rVV10 is usually too narrow, so it needn't be nearer the real one than the gap without."], "values": {"mean_charges_e": {"Ba": 1.42, "Te": -1.4, "S": -1.49}, "mean_basin_volumes_Å3": {"Ba": 29.4, "Te": 54.7, "S": 41.8}}, "structure": {"cell": {"a": 8.417, "b": 9.72, "c": 8.393, "beta": 109.52}, "sites": [["Ba", "4g", 0.2559, 0.1351, 0.0108], ["Ba", "4g", 0.2681, 0.3842, 0.4962], ["Te", "2e", 0, 0.1259, 0.25], ["Te", "2e", 0, 0.6237, 0.25], ["Te", "2f", 0.5, 0.8735, 0.25], ["S", "2f", 0.5, 0.3789, 0.25]], "relaxed_in": "r²SCAN+rVV10", "starting_structure": "a calculated one from the Alexandria database"}, "ground_state": {"method": "r²SCAN+rVV10", "program": "our DFT code", "energy_above_hull_meV_per_atom": 31, "magnetic_order": "none"}, "run_times": {"this_property": ["Our DFT code, r²SCAN+rVV10 single point with Bader charges (16 atoms, 60 k-points): 19 s on 16 vCPUs (AMD EPYC)."]}}